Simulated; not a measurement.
{"formula": "Cu3SiSe4", "space_group": "I-42m", "property": "Bader charges", "method": {"name": "r²SCAN, with Bader's analysis of the density", "program": "our DFT code", "known_error": "In our tests on over 100 crystals, our DFT code's and VASP's mean charges of an element differed by 0.01 e in the median, and by about 0.3 e at most, in perchlorates, where our DFT code's match a calculation with all the electrons."}, "notes": ["A Bader charge is not an oxidation state: in a salt it's usually smaller, and in an alloy it also counts how the atoms share the space.", "Our own script averages the atoms' charges, and gives any maximum of the density on a bond between two like atoms of a non-metal or metalloid to those atoms.", "Electrons between the atoms, as in an electride, count as an atom's unless the density has a maximum there."], "structure": {"cell": {"a": 5.467, "c": 10.981}, "sites": [["Cu", "2a", 0, 0, 0], ["Cu", "4d", 0, 0.5, 0.25], ["Si", "2b", 0, 0, 0.5], ["Se", "8i", 0.243, 0.243, 0.3769]], "relaxed_in": "r²SCAN", "starting_structure": "a calculated one from the Open Quantum Materials Database"}, "values": {"mean_charges_e": {"Cu": 0.46, "Si": 2.02, "Se": -0.85}, "mean_basin_volumes_Å3": {"Cu": 14.7, "Si": 9.7, "Se": 27.6}}, "ground_state": {"method": "r²SCAN", "program": "our DFT code", "energy_above_hull_meV_per_atom": 0, "magnetic_order": "none"}, "run_times": {"this_property": ["Our DFT code, r²SCAN single point with Bader charges (8 atoms, 600 k-points): 29 s on 4 vCPUs (AMD EPYC)."]}}